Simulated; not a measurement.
{"formula": "HoAl3Cl12", "space_group": "P3_112", "property": "Bader charges", "method": {"name": "r²SCAN+rVV10, with Bader's analysis of the density", "program": "our DFT code", "known_error": "In our tests on ten compounds of lanthanides with 4f in the core, our DFT code's charge on the lanthanide was 0.03 to 0.08 e higher than VASP's, and no other element's differed by more."}, "notes": ["A Bader charge is not an oxidation state: in a salt it's usually smaller, and in an alloy it also counts how the atoms share the space.", "Our own script averages the atoms' charges, and gives any maximum of the density on a bond between two like atoms of a non-metal or metalloid to those atoms.", "The remaining notes are on the crystal's structure and ground state.", "Ho is calculated as trivalent, with its 4f electrons held in the core, so their moment and levels are left out. Its PAW file is pslibrary's, regenerated with an added f projector that was set by agreement with VASP.", "The gap in r²SCAN+rVV10 is usually too narrow, but the 4f levels that are left out, above all Pr's and Tb's, can really lie inside a wide gap, and make the real one narrower still."], "values": {"mean_charges_e": {"Ho": 2.14, "Al": 2.46, "Cl": -0.79}, "mean_basin_volumes_Å3": {"Ho": 14.5, "Al": 4.6, "Cl": 33.5}}, "structure": {"cell": {"a": 10.323, "c": 15.286}, "sites": [["Ho", "3a", 0.1686, 0.8314, "1/3"], ["Al", "3b", 0.9291, 0.0709, "5/6"], ["Al", "6c", 0.0308, 0.4443, 0.2655], ["Cl", "6c", 0.0086, 0.1753, 0.5149], ["Cl", "6c", 0.0207, 0.4762, 0.6087], ["Cl", "6c", 0.1595, 0.3412, 0.2849], ["Cl", "6c", 0.1621, 0.5019, 0.8038], ["Cl", "6c", 0.2786, 0.1288, 0.3847], ["Cl", "6c", 0.5011, 0.1805, 0.8751]], "relaxed_in": "r²SCAN+rVV10", "starting_structure": "a calculated one from the Materials Project"}, "ground_state": {"method": "r²SCAN+rVV10", "program": "our DFT code", "energy_above_hull_meV_per_atom": 37, "magnetic_order_without_4f_moments": "none"}, "notes_on_the_results": {"notes": ["The basins leave out 9% of the cell, where the density is under 0.001 electrons per bohr³."]}, "run_times": {"this_property": ["Our DFT code, r²SCAN+rVV10 single point with Bader charges (48 atoms, 48 k-points): 61 s on 16 vCPUs (AMD EPYC)."]}}